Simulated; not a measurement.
{"formula": "C6H4Cl2O2S", "space_group": "P2_1/c", "property": "Bader charges", "method": {"name": "r²SCAN+rVV10, with Bader's analysis of the density", "program": "our DFT code", "known_error": "In our tests on over 100 crystals, our DFT code's and VASP's mean charges of an element differed by 0.01 e in the median, and by about 0.3 e at most, in perchlorates, where our DFT code's match a calculation with all the electrons."}, "notes": ["Sites are numbered by element in the order of the structure's list, and are given only where an element's atoms differ by 0.05 e or more.", "A Bader charge is not an oxidation state: in a salt it's usually smaller, and in an alloy it also counts how the atoms share the space.", "Our own script averages the atoms' charges, and gives any maximum of the density on a bond between two like atoms of a non-metal or metalloid to those atoms.", "The remaining notes are on the crystal's structure and ground state.", "In a crystal of molecules, the gap in r²SCAN+rVV10 was typically 35 to 45% narrower than by G₀W₀ in our tests."], "structure": {"cell": {"a": 5.015, "b": 7.717, "c": 19.449, "beta": 91.72}, "sites": [["C", "4e", 0.0319, 0.0354, 0.1573], ["C", "4e", 0.1232, 0.2165, 0.5948], ["C", "4e", 0.1485, 0.5192, 0.3965], ["C", "4e", 0.1842, 0.01, 0.2696], ["C", "4e", 0.1909, 0.1879, 0.1519], ["C", "4e", 0.4369, 0.0981, 0.2488], ["H", "4e", 0.0429, 0.1036, 0.2899], ["H", "4e", 0.2284, 0.5906, 0.8074], ["H", "4e", 0.4266, 0.5044, 0.2731], ["H", "4e", 0.4656, 0.6624, 0.2073], ["O", "4e", 0.0607, 0.5765, 0.7106], ["O", "4e", 0.3809, 0.2331, 0.1989], ["S", "4e", 0.1318, 0.6893, 0.4537], ["Cl", "4e", 0.2609, 0.0235, 0.5723], ["Cl", "4e", 0.3661, 0.1479, 0.9101]], "relaxed_in": "r²SCAN+rVV10", "starting_structure": "a measured one from the Crystallography Open Database"}, "values": {"mean_charges_e": {"C": 0.33, "H": 0.08, "O": -1.14, "S": 0.37, "Cl": -0.2}, "charges_of_unlike_sites_e": {"C1": 0.63, "C2": -0.07, "C3": -0.07, "C4": 0.43, "C5": 0.64, "C6": 0.44}, "mean_basin_volumes_Å3": {"C": 8.4, "H": 5.9, "O": 13.5, "S": 24.5, "Cl": 30.7}}, "ground_state": {"method": "r²SCAN+rVV10", "program": "our DFT code", "energy_above_hull_meV_per_atom": 354, "magnetic_order": "none"}, "notes_on_the_results": {"notes": ["The remaining notes are on the crystal's structure and ground state.", "Its volume ends 7% smaller than in the measured structure from which it began. The calculation leaves out thermal and zero-point expansion.", "Another structure of this formula, in space group P2_1/c too, made of separate C₆H₄O₂SCl₂ molecules whose atoms are bonded differently, lies 89 meV per atom below the crystal."]}, "run_times": {"this_property": ["Our DFT code, r²SCAN+rVV10 single point with Bader charges (60 atoms, 56 k-points): 29 s on 16 vCPUs (AMD EPYC)."]}}